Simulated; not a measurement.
{"fragment": "I", "formula": "I", "covered_by": "Br*, 8 in the cell, or 6.5 a nm²", "face": "tetragonal MoSi₂(112)", "about": "Part of a network of reactions for the thermal atomic layer deposition of MoSi2 on itself. The slab was cut from the crystal at rev-vdW-DF2's lattice (a = 3.215, c = 7.867 Å), and is 8.3 Å thick, with its lowest 57% of atoms held and Si outermost. In rev-vdW-DF2 it had the lowest surface energy of 19 endings of 9 low-index faces that aren't polar, each in its smallest cell, at chemical potentials midway between those of the film's equilibria with its two neighbouring solids. In rev-vdW-DF2's tests of this slab with Cl, CO and an adatom, a finer k-mesh than the energies' moved an energy of adsorption by up to 0.02 eV (1.8%), a wider cell (where the site was the same) by 0.03 eV (2.3%), and more held layers by 0.09 eV (7.4%), where the percentages are of those energies' mean size. Its outer atoms shift off their symmetric places, in patterns that lie within 0.02 eV a cell of one another. The film is taken to be this form of the crystal, though it may grow in another, or be amorphous.", "method": "Plane-wave PAW DFT in our DFT code. rev-vdW-DF2 made the structures and vibrations, from starts that learned potentials proposed, and r²SCAN+rVV10, optB88-vdW and RPBE are single points on those structures. optB88-vdW is close kin to rev-vdW-DF2, so their agreement shows little. RPBE has no dispersion, so it binds large fragments too weakly, to the slab and to each other. A star marks what is adsorbed. Energies are electronic, with no zero-point energy unless they say so. PET-MAD ran with D3 dispersion. The slab is Mo24Si60, with its lowest 48 atoms held, in a cell of 1.24 nm² by 25 Å, with a dipole correction. Its k-mesh is 2×2 shifted for structures and 3×3 for energies, which are extrapolated from a Gaussian smearing of 0.2 eV. Each energy had a search for lower electronic states. rev-vdW-DF2's also tested for a magnet, and the other methods have spin only where it found one. In a bond or a structure the slab's atoms are marked (s) and the layer's (l), and z is from the slab's highest atom under the layer alone. Atoms count as bonded within 1.22 times the sum of their covalent radii plus 0.1 Å, and hollows of different stacking aren't told apart. Wavenumbers are with the slab held still, so by the reduced mass the stretch of a bond to one of its atoms is too low, by up to about half where that atom is much the lighter. The layer is held still too, so the stretch of a heavy atom's bond to one of its light atoms can be several times too low. The layer's copies are spectators, and whatever the equation names is added to them. Every structure has that same count, which stay whole on the slab but are arranged anew, and its energy is taken against the layer alone, as its own search arranged it, which needn't be the lowest way. What is added can squeeze the spectators into the rest of a small cell, which can cost more than on a wide face at this coverage. Only a metal atom that is added, bare or in a complex, may bond to spectators, and not if one of its ligands is their like. Any other bond to one counts as another species, and so as another step. Whether such a layer would form, or last at a process's temperature, isn't tested here.", "the_layer_alone_in_rev-vdW-DF2": {"copies_by_their_bonds": {"Br to 1 Si": 6, "Br to 1 Mo and 1 Si": 2}, "it_rebuilds_the_face": "It moves atoms of the slab by up to about 0.9 Å."}, "known_errors": ["Against 9 binding energies of H, O and small molecules on Ru, Rh and Ir, derived from measurements, the mean absolute error was 0.33 eV (29% of the mean size) in rev-vdW-DF2, 0.49 (43%) in r²SCAN+rVV10, 0.33 (29%) in optB88-vdW and 0.29 (25%) in RPBE. In rev-vdW-DF2, all of them were too strong. RPBE's error is mostly that of NH₃ and two alkanes, which it binds too weakly or not at all. In rev-vdW-DF2, 7 differences between them of over 0.2 eV (0.61 on average) were 25% off, and 100% had the right sign. So rev-vdW-DF2 missed our pass mark (0.2 eV and 25%, with differences under 50% off and 85% right in sign). Trends between faces are barely tested. No measured case had a halogen, a precursor or a large ligand, or was on Mo or a compound.", "That check is of clean faces. Among spectators only two values were checked, water's binding among O on Ru and CO's barrier to burning among O on Rh (with 0.44 of a layer, against the measured 0.5), and the mean absolute error was 0.18 eV (20% of the mean size) in rev-vdW-DF2, 0.33 (37%) in r²SCAN+rVV10, 0.18 (21%) in optB88-vdW and 0.27 (30%) in RPBE. These are too few for a pass.", "A lower arrangement may exist. A fragment that is no step's reactant has seldom had such a start.", "Of 161 random states and tops on covered faces, a search twice as long from another seed found one lower by over 0.1 eV for 29 (18%), by 1.12 eV at most, and only a higher one for 25. It found one for 1 of the 2 that had none.", "In 14 random cases with no spin in the narrower cells, VASP's r²SCAN+rVV10 gave the saddles' heights over their two ends within 0.008 eV of this program's on average (1.0% of their mean size), and 0.04 eV at worst."], "search": "The learned potential PET-MAD relaxed 118 starts, and then 64 changes to the lowest. Some were set aside, as it bonded to a spectator (5 starts). Another learned potential relaxed the lowest again. DFT relaxed 2 of the proposed structures.", "reaction": "I(g) → I*", "its_energy_eV": {"covered": {"rev-vdW-DF2": -2.26, "r²SCAN+rVV10": -2.31, "optB88-vdW": -2.31, "RPBE": -1.3, "range": "1.01 eV, 49% of their mean size (0.05 eV without RPBE)", "signs": "agree"}, "clean": {"rev-vdW-DF2": -2.72, "r²SCAN+rVV10": -2.79, "optB88-vdW": -2.73, "RPBE": -2.32}}, "rise_from_the_clean_face_eV": {"rev-vdW-DF2": 0.45, "r²SCAN+rVV10": 0.48, "optB88-vdW": 0.42, "RPBE": 1.02, "range": "0.60 eV, 101% of their mean size (0.06 eV without RPBE)", "signs": "agree"}, "in_rev-vdW-DF2": {"bonded": "I to 1 Mo and 1 Si", "bonded_on_the_clean_face": "I to 1 Si", "bonds_to_the_slab_Å": {"I1–Si(s)": [2.55], "I1–Mo(s)": [2.85]}, "bader_charge_e": -0.31, "work_function_eV": {"the_layer_alone": 5.46, "with_it": 5.3}, "wavenumbers_cm-1": "53 108 137", "to_the_nearest_spectators_Å": ["I1–Br(l) 3.60", "I1–Br(l) 3.67", "I1–Br(l) 4.07"], "structure_Å": "I1 0.00 0.00 1.28; Mo(s) 0.83 0.78 -1.34; Si(s) -1.24 -2.16 0.73; Br(l) 2.54 2.37 2.19; Br(l) -1.10 -3.19 2.72; Br(l) -3.90 -0.62 2.25"}, "notes_on_the_results": {"doubts": ["I*, with the layer, moves an atom of the slab by about 1.63 Å, so it doesn't simply lie on the face as that was cut."]}, "run_times": ["a search for a fragment's layers with the learned potential PET-MAD (102 atoms): 2,178 s on 16 vCPUs (AMD EPYC).", "anneals by molecular dynamics, and relaxations with a learned potential, and not DFT (92 atoms): 84 s on one shared H100.", "relaxations with a learned potential, and not DFT, 2 runs (92 to 93 atoms): 1 to 2 s each on one shared H100.", "rev-vdW-DF2 relaxation of a slab in our DFT code, 7 runs (92 to 93 atoms): 55 to 138 s each on 16 vCPUs (AMD EPYC, Intel Xeon).", "rev-vdW-DF2 single point on a slab in our DFT code, with a search for lower electronic states, 3 runs (92 to 93 atoms): 25 to 576 s each on 16 vCPUs (AMD EPYC, Intel Xeon).", "a search for a fragment's poses with the learned potential PET-MAD (85 atoms): 69 s on 16 vCPUs (AMD EPYC).", "a search for a fragment's poses among spectators with the learned potential PET-MAD (93 atoms): 615 s on 16 vCPUs (AMD EPYC).", "r²SCAN+rVV10 single point on a slab in our DFT code, with a search for lower electronic states, 2 runs (92 to 93 atoms): 128 to 164 s each on 16 vCPUs (AMD EPYC, Intel Xeon).", "optB88-vdW single point on a slab in our DFT code, with a search for lower electronic states, 2 runs (92 to 93 atoms): 36 to 49 s each on 16 vCPUs (AMD EPYC).", "RPBE single point on a slab in our DFT code, with a search for lower electronic states, 2 runs (92 to 93 atoms): 37 to 79 s each on 16 vCPUs (AMD EPYC, Intel Xeon).", "rev-vdW-DF2 force constants of an adsorbate by finite differences in our DFT code (93 atoms): 115 s on 16 vCPUs (Intel Xeon)."]}